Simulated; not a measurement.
{"step": "CH2OH* → CH2* + OH*", "face": "Ti₅Si₃(0001)", "about": "Part of a network of reactions for the thermal atomic layer deposition of Ti5Si3 on itself. The slab was cut from the crystal at rev-vdW-DF2's lattice (a = 7.444, c = 5.105 Å), and is 7.7 Å thick, with its lowest 53% of atoms held and Si and Ti outermost. In rev-vdW-DF2 it had the lowest surface energy of 13 endings of 3 low-index faces that aren't polar, each in its smallest cell, at chemical potentials midway between those of the film's equilibria with its two neighbouring solids. It's a magnet in rev-vdW-DF2, with up to 0.3 μB on an atom, and the learned potentials that proposed its structures take no spin. In rev-vdW-DF2's tests of this slab with Cl, CO and an adatom, a finer k-mesh than the energies' moved an energy of adsorption by up to 0.005 eV (0.2%), and more held layers by 0.08 eV (3.8%), where the percentages are of those energies' mean size. The moments lie in the slab's held underside, and the calculated crystal has none. They vary by a few μB a cell with the method and the k-mesh, at little cost in energy. r²SCAN+rVV10 would make the clean slab a stronger magnet, and 10 meV an atom lower than without spin, but that state isn't used.", "method": "Plane-wave PAW DFT in our DFT code. rev-vdW-DF2 made the structures and vibrations, from starts that learned potentials proposed, and r²SCAN+rVV10, optB88-vdW and RPBE are single points on those structures. optB88-vdW is close kin to rev-vdW-DF2, so their agreement shows little, and RPBE has no dispersion, so it binds large fragments too weakly. A star marks what is adsorbed. Each fragment is alone in its cell on a clean face, where a film that grows is crowded and rough. Energies are electronic, with no zero-point energy unless they say so. The slab is Ti54Si36, with its lowest 48 atoms held, in a cell of 1.44 nm² by 22.5 Å, with a dipole correction. Its k-mesh is 2×2 shifted for structures and 3×3 shifted for energies, which are extrapolated from a Gaussian smearing of 0.2 eV. Each energy had a search for lower electronic states. rev-vdW-DF2's also tested for a magnet, and the other methods have spin only where it found one. Wavenumbers are with the slab held still, so by the reduced mass the stretch of a bond to one of its atoms is too low, by up to about half where that atom is much the lighter. Reactants and products are each at their lowest found, and apart, from runs that aren't among those timed here. Atoms count as bonded within 1.22 times the sum of their covalent radii plus 0.1 Å, and hollows of different stacking aren't told apart.", "search": "The learned potential PET-MAD began 18 scans and 40 guesses with the bonds half made, and refined the lowest, which it also tried at 24 other places. Another learned potential climbed from 32 copies of the lowest tops. DFT tried 1 of the lowest paths, and a lower one may exist. Moves between sites and conformers are taken to be faster than the step. One calculator jumped between all these structures, which is the likely cause of any warning on its trajectory's energy.", "known_errors": ["Against 15 barriers of small molecules on Ru, Rh, Ir and NiAl, derived from measurements (three are those of functionals that match molecular beams, one of them RPBE), the mean absolute error was 0.41 eV (46% of the mean size) in rev-vdW-DF2, 0.50 (55%) in r²SCAN+rVV10, 0.35 (39%) in optB88-vdW and 0.16 (18%) in RPBE. On average rev-vdW-DF2 put the 7 from the gas 0.56 eV (77%) too low, the 5 splittings on the surface 0.29 eV (31%) too low and the 3 recombinations 0.28 eV (22%) too high. In rev-vdW-DF2, 29 differences between them of over 0.2 eV (0.87 on average) were 58% off, and 86% had the right sign. So rev-vdW-DF2 missed our pass mark (0.2 eV and 25%, with differences under 50% off and 85% right in sign). RPBE met it. Trends between faces are barely tested. No measured case had a halogen, a precursor or a large ligand, or was on Mo or a silicide.", "A random 162 steps were searched again on PET-MAD alone, about three times as hard and from another seed. In rev-vdW-DF2 its top was over 0.1 eV lower (about 14% of a typical barrier) in 24, and that much higher in 11. Only 10 of the lower ones were converged saddles that lead to the products, and those were at most 0.5 eV lower.", "As a test of the program alone, VASP made r²SCAN+rVV10 single points on the same structures for 1099 steps of smaller fragments without spin. Its barriers differed from our DFT code's by a mean 0.004 eV (0.6% of their mean size), and by at most 0.03."], "outcome": "The top is a saddle that was converged on DFT's forces, with a negative curvature along its mode. DFT relaxations from its two sides gave the structures before and after it. Those could stop at 0.05 eV/Å, so either may be a shelf and no true minimum.", "top_above_the_reactants_eV": {"rev-vdW-DF2": 0.13, "r²SCAN+rVV10": 0.17, "optB88-vdW": 0.11, "RPBE": 0.14, "range": "0.06 eV, 44% of their mean size (0.06 eV without RPBE)"}, "reaction_energy_eV": {"rev-vdW-DF2": -2.11, "r²SCAN+rVV10": -2.19, "optB88-vdW": -2.1, "RPBE": -1.81, "range": "0.38 eV, 19% of their mean size (0.09 eV without RPBE)", "signs": "agree"}, "rates": {"about": "By transition-state theory, at kT/h over the highest in free energy of the top and the two sides, with no tunnelling, diffusion or count of equivalent paths. Where two fragments meet, a constant is per site, and is to be multiplied by both coverages. The adsorbate's atoms vibrate harmonically on a rigid slab, with imaginary modes and those under 50 cm⁻¹ raised to that, which understates the entropy of what is loosely bound.", "°C": [200, 300, 400], "forward": {"rev-vdW-DF2_zero_point_change_to_the_top_eV": -0.06, "rev-vdW-DF2_prefactor_over_the_top_at_300_°C_per_s": "8.4e+12", "log10_rate_constant_per_s": {"rev-vdW-DF2": [12.1, 12.3, 12.4], "r²SCAN+rVV10": [11.8, 12.0, 12.2], "optB88-vdW": [12.3, 12.5, 12.6], "RPBE": [12.1, 12.3, 12.4], "range": [0.5, 0.5, 0.4], "range_without_RPBE": [0.5, 0.5, 0.4]}}, "backward": {"rev-vdW-DF2_zero_point_change_to_the_top_eV": 0.05, "rev-vdW-DF2_prefactor_over_the_top_at_300_°C_per_s": "3.2e+12", "log10_rate_constant_per_s": {"rev-vdW-DF2": [-11.9, -7.7, -4.7], "r²SCAN+rVV10": [-13.1, -8.7, -5.6], "optB88-vdW": [-11.6, -7.4, -4.5], "RPBE": [-8.8, -5.1, -2.5], "range": [4.3, 3.6, 3.1], "range_without_RPBE": [1.5, 1.3, 1.1]}}}, "in_rev-vdW-DF2": {"apart": {"CH2OH*": "C to 3 Ti; O to 1 Ti", "CH2*": "C to 3 Ti; H to 1 Ti (×2)", "OH*": "O to 3 Ti"}, "along_the_path": {"before": {"eV_against_the_top_on_the_structures_mesh": -0.14, "parting_C1–O4_Å": 1.5, "bonded": "C to 3 Ti; O to 1 Ti"}, "top": {"eV_against_the_top_on_the_structures_mesh": 0.0, "parting_C1–O4_Å": 1.79, "bonded": "C to 3 Ti; O to 1 Ti"}, "after": {"eV_against_the_top_on_the_structures_mesh": -1.09, "parting_C1–O4_Å": 3.25, "bonded": "C to 1 Si and 2 Ti; O to 1 Ti"}}, "at_the_top": {"bonds_to_the_slab_Å": {"C1–Ti(s)": [2.21, 2.22, 2.42], "O4–Ti(s)": [2.01]}, "own_bonds_Å": {"C1–H2": 1.12, "C1–H3": 1.12, "O4–H5": 0.98}, "bader_charge_e": -0.89, "bader_charges_e": {"C1": -0.47, "H2": 0.0, "H3": 0.03, "O4": -1.0, "H5": 0.55}, "work_function_eV": {"clean": 4.54, "with_it": 4.31}, "d_band_centre_of_the_bonded_atoms_when_clean_eV": 0.95, "moment_of_the_cell_μB": {"clean": 2.07, "with_it": 2.94}, "largest_move_of_a_slab_atom_Å": 0.23, "wavenumbers_cm-1": "421i 164 222 367 372 432 539 590 854 947 1014 1317 2749 2820 3592", "structure_Å": "C1 0.00 0.00 1.27; H2 -0.88 0.37 1.85; H3 0.89 0.34 1.85; O4 0.03 -1.65 1.98; H5 -0.85 -1.78 2.39; Ti(s) 0.01 -2.08 0.02; Ti(s) -1.52 0.63 -0.23; Ti(s) 1.52 0.62 -0.22"}}, "doubts": ["Some of these results are doubtful; see the notes after them."], "notes_on_the_results": {"doubts": ["CH2OH* has no spin in r²SCAN+rVV10, which would make the slab a stronger magnet. Its energy includes rev-vdW-DF2's change with spin less the clean slab's, of -0.03 eV.", "CH2OH* had the program's warning on its electronic state: unconfirmed state.", "CH2* has no spin in r²SCAN+rVV10, which would make the slab a stronger magnet. Its energy includes rev-vdW-DF2's change with spin less the clean slab's, of -0.01 eV.", "CH2* had the program's warning on its electronic state: unconfirmed state.", "OH* has no spin in r²SCAN+rVV10, which would make the slab a stronger magnet. Its energy includes rev-vdW-DF2's change with spin less the clean slab's, of -0.04 eV.", "OH* had the program's warning on its electronic state: unconfirmed state.", "The top has no spin in r²SCAN+rVV10, which would make the slab a stronger magnet. Its energy includes rev-vdW-DF2's change with spin less the clean slab's, of -0.02 eV.", "The top had the program's warning on its electronic state: changed order, unconfirmed state."]}, "run_times": ["a search for a fragment's poses with the learned potential PET-MAD (95 atoms): 166 s on 16 vCPUs (AMD EPYC).", "a search for a step's saddles with the learned potential PET-MAD (95 atoms): 1,577 s on 16 vCPUs (AMD EPYC).", "rev-vdW-DF2 search for a saddle and its ends in our DFT code, with the learned potential PET-MAD choosing the steps (95 atoms): 1,280 s on 16 vCPUs (AMD EPYC).", "rev-vdW-DF2 relaxation of a slab in our DFT code (90 atoms): 360 s on 16 vCPUs (AMD EPYC).", "rev-vdW-DF2 single point on a slab in our DFT code, with a search for lower electronic states, 5 runs (90 to 95 atoms): 70 to 5,750 s each on 16 vCPUs (AMD EPYC, Intel Xeon).", "r²SCAN+rVV10 single point on a slab in our DFT code, with a search for lower electronic states, 2 runs (90 to 95 atoms): 187 to 195 s each on 16 vCPUs (AMD EPYC).", "optB88-vdW single point on a slab in our DFT code, with a search for lower electronic states, 2 runs (90 to 95 atoms): 1,170 to 1,603 s each on 16 vCPUs (Intel Xeon).", "RPBE single point on a slab in our DFT code, with a search for lower electronic states, 2 runs (90 to 95 atoms): 588 to 799 s each on 16 vCPUs (AMD EPYC).", "searches for saddles and their ends with a learned potential, and not DFT (95 atoms): 18 s on one shared H100.", "rev-vdW-DF2 force constants of an adsorbate by finite differences in our DFT code (95 atoms): 1,504 s on 16 vCPUs (Intel Xeon)."]}